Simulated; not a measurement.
{"formula": "KYHP3O10", "space_group": "P-1", "property": "Seebeck coefficient against doping and temperature", "of": {"carriers": "holes"}, "method": {"name": "Boltzmann equation at a constant relaxation time, on r²SCAN's bands with spin–orbit coupling", "program": "The DFT code and BoltzTraP2 26.3.1", "known_error": "In our only tests with gaps over 1 eV in r²SCAN, on three oxides and TiCoSb, whose gaps reach 2.2 eV, it fell short of all 14 measured coefficients, typically by a third."}, "notes": ["BoltzTraP2 interpolated the bands from 175 k-points that symmetry leaves distinct, and misses further points near the edges by about 1 meV.", "Each mass is that of one parabolic band with as many holes and the same conductivity or Seebeck coefficient.", "The values without an axis are for grains of all orientations side by side. In so low a symmetry the axes are the conductivity's principal ones, which are found anew at each doping and temperature.", "While one sign of carrier conducts, the coefficient depends on how the relaxation time changes with energy, and not on its length. The second set of values has scattering in proportion to the density of states, which in doped crystals missed measurements by more, nearly always falling short, and sometimes had the wrong sign.", "The highest power factor is sought among the dopings of 10¹⁷ to 10²¹ per cm³ that give the coefficient the carriers' own sign, and leave the Fermi level within 0.5 eV of the gap.", "Doping only moves the Fermi level in the static crystal's bands, which is crude at 10²¹ per cm³. Phonon drag and polarons are left out, and whether the crystal can be so doped or so heated isn't calculated.", "The remaining notes are on the crystal's structure and ground state.", "The gap in r²SCAN is typically 20 to 30% too narrow, by our tests."], "caution": "Some of these results are doubtful; see the notes after them.", "values": {"net_doping_per_cm3": [1e+18, 1e+19, 1e+20, 1e+21], "seebeck_coefficient_microvolt_per_K": {"300 K": [687, 488, 292, 102], "600 K": [739, 540, 342, 141], "900 K": [772, 574, 375, 176]}, "seebeck_coefficient_with_scattering_by_density_of_states_microvolt_per_K": {"300 K": [636, 438, 244, 81], "600 K": [714, 516, 318, 123], "900 K": [751, 553, 355, 156]}, "seebeck_coefficient_by_axis_microvolt_per_K": {"best conducting": {"300 K": [711, 513, 316, 124], "600 K": [750, 552, 353, 147], "900 K": [771, 573, 374, 170]}, "second": {"300 K": [655, 456, 258, 54], "600 K": [711, 513, 314, 116], "900 K": [768, 570, 372, 183]}, "third": {"300 K": [654, 456, 258, 62], "600 K": [723, 525, 327, 137], "900 K": [782, 583, 386, 195]}}, "conductivity_over_relaxation_time_1e18_per_ohm_m_s": {"300 K": [0.0041, 0.041, 0.4, 3.2], "600 K": [0.0025, 0.025, 0.25, 2.1], "900 K": [0.0016, 0.016, 0.16, 1.4]}, "conductivity_over_relaxation_time_by_axis_1e18_per_ohm_m_s": {"best conducting": {"300 K": [0.007, 0.07, 0.69, 6.4], "600 K": [0.005, 0.05, 0.5, 4.4], "900 K": [0.0034, 0.034, 0.33, 2.9]}, "second": {"300 K": [0.0032, 0.032, 0.3, 1.9], "600 K": [0.0015, 0.015, 0.15, 1.1], "900 K": [0.00091, 0.009, 0.089, 0.73]}, "third": {"300 K": [0.0021, 0.021, 0.2, 1.2], "600 K": [0.0011, 0.011, 0.1, 0.77], "900 K": [0.00068, 0.0067, 0.066, 0.56]}}, "fermi_level_below_the_valence_band_top_eV": {"300 K": [-0.15, -0.09, -0.03, 0.05], "600 K": [-0.36, -0.24, -0.12, 0.02], "900 K": [-0.59, -0.41, -0.23, -0.04]}, "conductivity_mass_in_electron_masses": {"300 K": [6.9, 6.9, 7.0, 8.9], "600 K": [11, 11, 11, 14], "900 K": [17, 17, 17, 20]}, "seebeck_mass_in_electron_masses": {"300 K": [4.5, 4.5, 4.4, 3.7], "600 K": [3.3, 3.3, 3.3, 2.8], "900 K": [2.9, 2.9, 2.9, 2.6]}, "highest_power_factor_over_relaxation_time_1e10_W_per_m_K2_s": {"300 K": 4.6, "600 K": 4.7, "900 K": 4.4}, "doping_at_that_power_factor_per_cm3": {"300 K": 4e+20, "600 K": 5e+20, "900 K": 8e+20}, "seebeck_coefficient_at_that_power_factor_microvolt_per_K": {"300 K": 183, "600 K": 195, "900 K": 199}, "gap_of_these_bands_eV": 6.36}, "structure": {"cell": {"a": 6.868, "b": 7.643, "c": 8.529, "alpha": 73.44, "beta": 73.69, "gamma": 82.37}, "sites": [["K", "2i", 0.2047, 0.2155, 0.0402], ["Y", "2i", 0.2244, 0.1279, 0.5112], ["H", "2i", 0.3152, 0.7031, 0.0763], ["P", "2i", 0.1471, 0.536, 0.6357], ["P", "2i", 0.3306, 0.7302, 0.8111], ["P", "2i", 0.3317, 0.8104, 0.3411], ["O", "2i", 0.0441, 0.3462, 0.3405], ["O", "2i", 0.1338, 0.9303, 0.3734], ["O", "2i", 0.1352, 0.334, 0.6718], ["O", "2i", 0.1942, 0.8939, 0.7557], ["O", "2i", 0.2581, 0.6456, 0.0061], ["O", "2i", 0.2825, 0.5609, 0.7514], ["O", "2i", 0.282, 0.6013, 0.4463], ["O", "2i", 0.4175, 0.8066, 0.1606], ["O", "2i", 0.4451, 0.2471, 0.2476], ["O", "2i", 0.469, 0.87, 0.4266]], "relaxed_in": "r²SCAN", "starting_structure": "a calculated one from the Materials Cloud three-dimensional crystals database, as copied in the data set Massive Atomic Diversity"}, "ground_state": {"method": "r²SCAN", "program": "dft", "energy_above_hull_meV_per_atom": 0, "magnetic_order": "none"}, "notes_on_the_results": {"notes": ["The holes are so heavy that they may hop rather than move in bands, which the calculation assumes.", "The bands have a gap of 6.36 eV, against a gap of 6.36 eV without spin–orbit coupling.", "Within 0.3 eV of their top, the valence bands have maxima at the zone-boundary point k = (0, 0, 0.5) (one valley), at Γ (one valley, 0.20 eV lower) and at the zone-boundary point k = (0, 0.5, 0) (one valley, 0.23 eV lower). Here k is in the reciprocal axes of the conventional cell. Valleys with a barrier of under 15 meV between them count as one."]}, "run_times": {"this_property": ["r²SCAN+SOC single point with band energies, 3 runs (32 atoms, 24 k-points): from 56 s (bands at 51 k-points) to 1.9 min (bands at 102 k-points) on 16 vCPUs (Intel Xeon), summing to 4.0 min.", "BoltzTraP2, band interpolation and Boltzmann transport (32 atoms, 19 bands, 175 irreducible k-points): 9 s on 4 vCPUs (AMD EPYC).", "BoltzTraP2, band interpolation and search for valleys (32 atoms, 19 bands, 175 irreducible k-points): 3 s on 4 vCPUs (AMD EPYC).", "Together these used 65 vCPU-minutes."]}}